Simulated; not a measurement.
{"material": "amorphous Hf₀.₆Al₀.₄O₁.₈ on GaSb", "family": "amorphous insulators on silicon, germanium and other cubic channels", "design": {"channel": "GaSb", "host": "Hf", "guest": "Al", "share": 0.4, "nitrogen": 0}, "what": "one periodic stack of amorphous Hf₀.₆Al₀.₄O₁.₈ and GaSb(001), with two interfaces", "formula": "Al24Ga48Hf36O120Sb40", "method": "A stack is periodic, with two abrupt interfaces on GaSb(001), and has no native oxide, interlayer, hydrogen or fixed charge. Both of the channel's faces end in Ga. The insulator has just enough extra anions to take the electrons of the faces' cut bonds. The insulator was melted and quenched between the faces by the learned potential PET-MAD, with every mass set to 25 u, under restraints that keep the channel whole, its back bonds free of anions, the anions apart and the film unpolarised. Then r²SCAN relaxed it for up to about eight steps at one k-point, with the channel's inner planes held, and lined up the two sides by the potentials at their atoms. The insulator's edges are medians over 6 cells of the glass alone, which PET-MAD quenched and r²SCAN relaxed. They are from PBE0 with 1/ε∞ of exact exchange, in one snapshot of PET-MAD's zero-point and 300 K vibrations. The channel's edges are HSE06's at r²SCAN's lattice, with the valence edge raised as spin–orbit coupling raises r²SCAN's. The code is our DFT code, but for the channel's lattice and spin–orbit shift and the glass's ε∞, which are VASP's.", "check_against_measurements": {"summary": "This method failed its check, against internal photoemission from one group on 12 channels and photoemission from seven groups on silicon. Between channels, a change in the insulator's conduction edge over the channel's valence edge was 0.68 eV off (root mean square), where 0.5 was allowed and predicting no change gives 0.70. A change of insulator was 0.69 eV off for electrons, against 0.64, and 0.87 for holes, against 0.92. Without silica, both were about twice as far off as predicting no change. Against internal photoemission, the conduction edges of insulators other than silica lay 0.5 eV too low on silicon, on average, and 0.5 eV too high on germanium. Barriers for holes were 0.7 eV too high on average, and Al₂O₃'s and HfO₂'s on silicon 0.9 to 2.3 eV too high. Nine of the alloy channels weren't compared, SiGe among them. The channel's gap, which the barrier for electrons subtracts, is unchecked, as are the density, the permittivity and the bonds.", "properties": {}}, "caveats": ["The potential feels no long-range field, and it sets where the ions near the interface end up, and so the interface's dipole. Melting eight pairs again in r²SCAN moved their mean barriers by up to 0.7 eV, and the standard errors leave that out.", "A stack has a gap if r²SCAN gives it over 0.3 eV at its one k-point. The others are averaged in, and the mean is unsound if they are the majority.", "By our own rule, a cell is partly crystallised if its cations' strongest Bragg peak is over half a perfect crystal's. Glassy ones have 0.15 to 0.4 of it, and some lie between.", "The hybrid's gaps of these glasses can miss those of real films by about 2 eV either way. Silica's is 9.9 eV against a measured 8.9 (Afanas'ev and Stesmans, 2000)."], "this_stack": {"electron_barrier_ev": 2.641, "hole_barrier_ev": 3.427, "r2scan_gap_at_one_k_point_ev": 1.084}, "mean_of_all_stacks": {"electron_barrier_ev": 2.454, "hole_barrier_ev": 3.611, "percent_with_a_gap": 90.0}, "partly_crystallised": false, "strongest_bragg_peak_of_the_cations": 0.252, "mean_atom_of_the_channel_faces": {"bonds_to_insulator_anions": 1.875, "bonds_to_insulator_cations": 0.188, "bonds_along_the_face": 0.0, "share_with_under_four_bonds": 0.125}, "largest_force_left_ev_angstrom": 0.105, "quench_ps": 13.8, "structure_from_learned_potential": {"lattice_angstrom": [[12.272, 0.0, 0.0], [0.0, 12.272, 0.0], [0.0, 0.0, 33.271]], "sites_fractional": [["Ga", 0.998, 0.99, 0.472], ["Ga", 0.2542, 0.2884, 0.4679], ["Ga", 0.012, 0.5388, 0.4519], ["Ga", 0.2327, 0.7285, 0.4554], ["Ga", 0.487, 0.013, 0.4597], ["Ga", 0.7702, 0.263, 0.4486], ["Ga", 0.4354, 0.4992, 0.4686], ["Ga", 0.8069, 0.7948, 0.4701], ["Sb", 0.1171, 0.3757, 0.4124], ["Sb", 0.3666, 0.1443, 0.4159], ["Sb", 0.1233, 0.8818, 0.4178], ["Sb", 0.3724, 0.6248, 0.4097], ["Sb", 0.608, 0.3841, 0.4218], ["Sb", 0.8901, 0.1166, 0.4147], ["Sb", 0.6274, 0.8749, 0.4241], ["Sb", 0.8639, 0.645, 0.4141], ["Ga", 0.9972, 0.2481, 0.3671], ["Ga", 0.2508, 0.0034, 0.3704], ["Ga", 0.0033, 0.7571, 0.3688], ["Ga", 0.2464, 0.4959, 0.3672], ["Ga", 0.5042, 0.2543, 0.3695], ["Ga", 0.7486, 0.9985, 0.3719], ["Ga", 0.5076, 0.757, 0.3707], ["Ga", 0.7427, 0.4979, 0.3713], ["Sb", 0.125, 0.125, 0.3227], ["Sb", 0.375, 0.375, 0.3227], ["Sb", 0.125, 0.625, 0.3227], ["Sb", 0.375, 0.875, 0.3227], ["Sb", 0.625, 0.125, 0.3227], ["Sb", 0.875, 0.375, 0.3227], ["Sb", 0.625, 0.625, 0.3227], ["Sb", 0.875, 0.875, 0.3227], ["Ga", 0.0, 0.0, 0.2766], ["Ga", 0.25, 0.25, 0.2766], ["Ga", 0.0, 0.5, 0.2766], ["Ga", 0.25, 0.75, 0.2766], ["Ga", 0.5, 0.0, 0.2766], ["Ga", 0.75, 0.25, 0.2766], ["Ga", 0.5, 0.5, 0.2766], ["Ga", 0.75, 0.75, 0.2766], ["Sb", 0.125, 0.375, 0.2305], ["Sb", 0.375, 0.125, 0.2305], ["Sb", 0.125, 0.875, 0.2305], ["Sb", 0.375, 0.625, 0.2305], ["Sb", 0.625, 0.375, 0.2305], ["Sb", 0.875, 0.125, 0.2305], ["Sb", 0.625, 0.875, 0.2305], ["Sb", 0.875, 0.625, 0.2305], ["Ga", 0.0, 0.25, 0.1844], ["Ga", 0.25, 0.0, 0.1844], ["Ga", 0.0, 0.75, 0.1844], ["Ga", 0.25, 0.5, 0.1844], ["Ga", 0.5, 0.25, 0.1844], ["Ga", 0.75, 0.0, 0.1844], ["Ga", 0.5, 0.75, 0.1844], ["Ga", 0.75, 0.5, 0.1844], ["Sb", 0.125, 0.125, 0.1383], ["Sb", 0.375, 0.375, 0.1383], ["Sb", 0.125, 0.625, 0.1383], ["Sb", 0.375, 0.875, 0.1383], ["Sb", 0.625, 0.125, 0.1383], ["Sb", 0.875, 0.375, 0.1383], ["Sb", 0.625, 0.625, 0.1383], ["Sb", 0.875, 0.875, 0.1383], ["Ga", 0.998, 0.0011, 0.089], ["Ga", 0.242, 0.2586, 0.0921], ["Ga", 0.9963, 0.5043, 0.0933], ["Ga", 0.2504, 0.7479, 0.0917], ["Ga", 0.4974, 0.0044, 0.0949], ["Ga", 0.7529, 0.249, 0.0897], ["Ga", 0.5027, 0.4979, 0.0881], ["Ga", 0.7499, 0.7497, 0.0912], ["Sb", 0.1165, 0.3866, 0.045], ["Sb", 0.3731, 0.1321, 0.0505], ["Sb", 0.1248, 0.8694, 0.0446], ["Sb", 0.3742, 0.6297, 0.0431], ["Sb", 0.6373, 0.3735, 0.0401], ["Sb", 0.8765, 0.1285, 0.0385], ["Sb", 0.6227, 0.883, 0.0507], ["Sb", 0.8759, 0.6177, 0.0427], ["Ga", 0.9883, 0.2768, 0.9935], ["Ga", 0.2775, 0.9832, 0.0075], ["Ga", 0.0212, 0.7207, 0.9978], ["Ga", 0.229, 0.5274, 0.9978], ["Ga", 0.5205, 0.2196, 0.0033], ["Ga", 0.7159, 0.019, 0.0001], ["Ga", 0.484, 0.7834, 0.0032], ["Ga", 0.7949, 0.4657, 0.9912], ["O", 0.7597, 0.9505, 0.8156], ["O", 0.7787, 0.0204, 0.6477], ["Al", 0.9125, 0.9893, 0.6384], ["O", 0.6075, 0.0486, 0.8971], ["Hf", 0.1439, 0.1164, 0.9131], ["Hf", 0.7313, 0.3311, 0.8351], ["O", 0.6012, 0.2203, 0.8401], ["O", 0.1944, 0.4951, 0.8193], ["Al", 0.7553, 0.3707, 0.6152], ["O", 0.6386, 0.0852, 0.7745], ["Hf", 0.3528, 0.476, 0.707], ["O", 0.6607, 0.6111, 0.6938], ["O", 0.954, 0.464, 0.7561], ["Hf", 0.6807, 0.9068, 0.6772], ["O", 0.5021, 0.8655, 0.9149], ["O", 0.1681, 0.9004, 0.8201], ["O", 0.774, 0.2448, 0.6363], ["Hf", 0.0443, 0.5228, 0.8586], ["Al", 0.6085, 0.16, 0.9324], ["Al", 0.8207, 0.2965, 0.9186], ["Hf", 0.2643, 0.7835, 0.5581], ["Hf", 0.4261, 0.6529, 0.7909], ["O", 0.3998, 0.6236, 0.7323], ["O", 0.1085, 0.6828, 0.8752], ["O", 0.9943, 0.7784, 0.9455], ["Al", 0.6602, 0.6915, 0.7411], ["Hf", 0.4979, 0.3543, 0.8006], ["O", 0.5793, 0.7009, 0.7868], ["Al", 0.2941, 0.9676, 0.8374], ["O", 0.5906, 0.8104, 0.7171], ["O", 0.596, 0.4407, 0.8392], ["O", 0.0289, 0.2629, 0.5705], ["O", 0.8889, 0.6575, 0.6042], ["O", 0.724, 0.8289, 0.8846], ["O", 0.196, 0.1368, 0.5823], ["Hf", 0.7924, 0.0552, 0.7648], ["O", 0.6118, 0.2558, 0.7062], ["Hf", 0.0586, 0.7809, 0.828], ["Hf", 0.7396, 0.6546, 0.6442], ["O", 0.8416, 0.2978, 0.4938], ["O", 0.9901, 0.5034, 0.5069], ["Hf", 0.4222, 0.8297, 0.722], ["Al", 0.7208, 0.1492, 0.6689], ["Hf", 0.1678, 0.5021, 0.5178], ["O", 0.0975, 0.806, 0.5541], ["O", 0.1282, 0.6234, 0.9704], ["Al", 0.4745, 0.8068, 0.8671], ["O", 0.4302, 0.053, 0.8329], ["O", 0.1538, 0.0384, 0.7236], ["Hf", 0.6984, 0.793, 0.8245], ["Hf", 0.9073, 0.8141, 0.724], ["O", 0.3042, 0.3903, 0.6532], ["Hf", 0.929, 0.4098, 0.6983], ["Al", 0.7307, 0.2624, 0.7431], ["O", 0.3448, 0.8565, 0.8643], ["O", 0.269, 0.1994, 0.5143], ["Al", 0.3641, 0.156, 0.8056], ["O", 0.0127, 0.5404, 0.6706], ["O", 0.4068, 0.1607, 0.5964], ["O", 0.1556, 0.5598, 0.7379], ["O", 0.7845, 0.9336, 0.7271], ["O", 0.8845, 0.36, 0.9634], ["O", 0.8455, 0.7513, 0.5204], ["Hf", 0.104, 0.0215, 0.7817], ["O", 0.2283, 0.8025, 0.9324], ["Al", 0.298, 0.7184, 0.6577], ["Hf", 0.9763, 0.224, 0.8247], ["O", 0.2413, 0.2685, 0.8967], ["O", 0.8692, 0.2606, 0.869], ["O", 0.7791, 0.7514, 0.7677], ["Hf", 0.1323, 0.9077, 0.6848], ["O", 0.408, 0.4938, 0.8206], ["O", 0.974, 0.352, 0.6415], ["Al", 0.1836, 0.353, 0.9332], ["O", 0.5613, 0.8813, 0.8349], ["O", 0.4627, 0.0365, 0.5117], ["Hf", 0.7706, 0.547, 0.8862], ["Hf", 0.9039, 0.9227, 0.9238], ["O", 0.9291, 0.5438, 0.8977], ["O", 0.6525, 0.3449, 0.7756], ["O", 0.1442, 0.212, 0.6564], ["O", 0.2804, 0.5888, 0.5471], ["O", 0.8048, 0.4926, 0.6454], ["Al", 0.0555, 0.6271, 0.7105], ["O", 0.2408, 0.3501, 0.5828], ["O", 0.5017, 0.4675, 0.6747], ["O", 0.4378, 0.7367, 0.5718], ["O", 0.8046, 0.7803, 0.6753], ["O", 0.7516, 0.9368, 0.954], ["O", 0.2533, 0.3563, 0.7397], ["O", 0.1561, 0.4588, 0.8981], ["O", 0.4991, 0.5591, 0.5111], ["Hf", 0.1776, 0.2156, 0.7175], ["Al", 0.5213, 0.7423, 0.616], ["O", 0.1176, 0.3418, 0.5107], ["Hf", 0.2845, 0.4052, 0.8581], ["Hf", 0.3486, 0.0868, 0.5493], ["O", 0.9993, 0.6321, 0.8122], ["O", 0.3865, 0.8907, 0.9851], ["Al", 0.1682, 0.2559, 0.5509], ["O", 0.9266, 0.6519, 0.7333], ["Al", 0.506, 0.5331, 0.8657], ["Hf", 0.2939, 0.2385, 0.6291], ["O", 0.83, 0.463, 0.8283], ["O", 0.2507, 0.0408, 0.9573], ["O", 0.7027, 0.5512, 0.7591], ["Al", 0.1199, 0.7163, 0.927], ["O", 0.6226, 0.3932, 0.6039], ["O", 0.9531, 0.8616, 0.8607], ["Hf", 0.2565, 0.5105, 0.611], ["O", 0.7385, 0.2016, 0.9391], ["O", 0.3041, 0.4277, 0.4859], ["Hf", 0.942, 0.7708, 0.5651], ["O", 0.373, 0.7997, 0.7782], ["O", 0.4121, 0.4481, 0.895], ["O", 0.5915, 0.095, 0.9812], ["O", 0.7328, 0.3906, 0.895], ["O", 0.0978, 0.514, 0.5798], ["Al", 0.5362, 0.4857, 0.6233], ["O", 0.1404, 0.6106, 0.4729], ["O", 0.7779, 0.3767, 0.7144], ["O", 0.2682, 0.9474, 0.5602], ["O", 0.5779, 0.72, 0.9697], ["O", 0.4784, 0.4307, 0.7479], ["Al", 0.601, 0.5917, 0.9514], ["O", 0.5973, 0.6169, 0.6143], ["O", 0.089, 0.2556, 0.9513], ["O", 0.4296, 0.9865, 0.7233], ["O", 0.7441, 0.5557, 0.9519], ["O", 0.9405, 0.0529, 0.8018], ["O", 0.3425, 0.1882, 0.6872], ["Hf", 0.0966, 0.993, 0.5775], ["Hf", 0.9594, 0.5068, 0.6139], ["Hf", 0.5903, 0.0555, 0.8337], ["O", 0.4479, 0.2047, 0.7672], ["O", 0.0246, 0.0183, 0.9358], ["O", 0.4169, 0.5155, 0.5954], ["O", 0.4338, 0.7625, 0.6568], ["Al", 0.0265, 0.2282, 0.6231], ["O", 0.268, 0.8149, 0.6958], ["Al", 0.8815, 0.9765, 0.8421], ["O", 0.2397, 0.6951, 0.6104], ["Hf", 0.848, 0.5832, 0.785], ["O", 0.9688, 0.9427, 0.6842], ["O", 0.0388, 0.3732, 0.8245], ["Hf", 0.3312, 0.915, 0.9247], ["O", 0.0112, 0.8659, 0.7713], ["O", 0.8646, 0.9283, 0.4678], ["O", 0.4981, 0.2625, 0.9476], ["O", 0.6428, 0.8114, 0.6287], ["O", 0.8196, 0.2283, 0.79], ["O", 0.2948, 0.7734, 0.5012], ["O", 0.1572, 0.9271, 0.629], ["Hf", 0.4853, 0.1375, 0.7138], ["O", 0.0554, 0.3232, 0.7172], ["O", 0.0489, 0.025, 0.5211], ["O", 0.9362, 0.9075, 0.5946], ["O", 0.6065, 0.5885, 0.8981], ["O", 0.2894, 0.4112, 0.9636], ["O", 0.7749, 0.6546, 0.8382], ["Hf", 0.6247, 0.4498, 0.7187], ["O", 0.2742, 0.5803, 0.668], ["O", 0.6033, 0.0577, 0.6793], ["O", 0.9947, 0.0907, 0.6171], ["O", 0.0598, 0.7621, 0.6944], ["Hf", 0.1162, 0.4293, 0.7689], ["Al", 0.4336, 0.3985, 0.945], ["Hf", 0.9459, 0.3579, 0.5302], ["O", 0.0915, 0.1901, 0.7739], ["O", 0.797, 0.1546, 0.7161], ["Al", 0.6431, 0.911, 0.916], ["O", 0.8571, 0.414, 0.5761], ["O", 0.4595, 0.6706, 0.8532], ["O", 0.2564, 0.027, 0.8843], ["O", 0.2567, 0.0676, 0.798], ["O", 0.8488, 0.0318, 0.8867], ["Al", 0.4274, 0.6011, 0.5519], ["O", 0.3539, 0.2857, 0.8264], ["O", 0.5137, 0.4913, 0.9693], ["O", 0.069, 0.1333, 0.8593]]}, "structure_after_r2scan": {"lattice_angstrom": [[12.272, 0.0, 0.0], [0.0, 12.272, 0.0], [0.0, 0.0, 33.271]], "sites_fractional": [["Ga", 0.9947, 0.9818, 0.4716], ["Ga", 0.259, 0.2763, 0.4672], ["Ga", 0.0146, 0.53, 0.452], ["Ga", 0.2357, 0.7195, 0.4553], ["Ga", 0.4898, 0.0057, 0.4588], ["Ga", 0.7707, 0.2589, 0.4483], ["Ga", 0.4413, 0.487, 0.468], ["Ga", 0.8056, 0.7885, 0.4703], ["Sb", 0.1189, 0.3689, 0.4133], ["Sb", 0.3702, 0.1388, 0.4157], ["Sb", 0.1249, 0.875, 0.4191], ["Sb", 0.3752, 0.6174, 0.4102], ["Sb", 0.6088, 0.3789, 0.4219], ["Sb", 0.8895, 0.1131, 0.4144], ["Sb", 0.628, 0.869, 0.4242], ["Sb", 0.8679, 0.64, 0.415], ["Ga", 0.9962, 0.247, 0.367], ["Ga", 0.2485, 0.0002, 0.3707], ["Ga", 0.0031, 0.7557, 0.369], ["Ga", 0.245, 0.4935, 0.3675], ["Ga", 0.5038, 0.253, 0.3688], ["Ga", 0.7465, 0.9957, 0.3717], ["Ga", 0.5055, 0.7536, 0.3705], ["Ga", 0.7432, 0.4981, 0.3715], ["Sb", 0.125, 0.125, 0.3227], ["Sb", 0.375, 0.375, 0.3227], ["Sb", 0.125, 0.625, 0.3227], ["Sb", 0.375, 0.875, 0.3227], ["Sb", 0.625, 0.125, 0.3227], ["Sb", 0.875, 0.375, 0.3227], ["Sb", 0.625, 0.625, 0.3227], ["Sb", 0.875, 0.875, 0.3227], ["Ga", 0.0, 0.0, 0.2766], ["Ga", 0.25, 0.25, 0.2766], ["Ga", 0.0, 0.5, 0.2766], ["Ga", 0.25, 0.75, 0.2766], ["Ga", 0.5, 0.0, 0.2766], ["Ga", 0.75, 0.25, 0.2766], ["Ga", 0.5, 0.5, 0.2766], ["Ga", 0.75, 0.75, 0.2766], ["Sb", 0.125, 0.375, 0.2305], ["Sb", 0.375, 0.125, 0.2305], ["Sb", 0.125, 0.875, 0.2305], ["Sb", 0.375, 0.625, 0.2305], ["Sb", 0.625, 0.375, 0.2305], ["Sb", 0.875, 0.125, 0.2305], ["Sb", 0.625, 0.875, 0.2305], ["Sb", 0.875, 0.625, 0.2305], ["Ga", 0.0, 0.25, 0.1844], ["Ga", 0.25, 0.0, 0.1844], ["Ga", 0.0, 0.75, 0.1844], ["Ga", 0.25, 0.5, 0.1844], ["Ga", 0.5, 0.25, 0.1844], ["Ga", 0.75, 0.0, 0.1844], ["Ga", 0.5, 0.75, 0.1844], ["Ga", 0.75, 0.5, 0.1844], ["Sb", 0.125, 0.125, 0.1383], ["Sb", 0.375, 0.375, 0.1383], ["Sb", 0.125, 0.625, 0.1383], ["Sb", 0.375, 0.875, 0.1383], ["Sb", 0.625, 0.125, 0.1383], ["Sb", 0.875, 0.375, 0.1383], ["Sb", 0.625, 0.625, 0.1383], ["Sb", 0.875, 0.875, 0.1383], ["Ga", 0.9999, 0.9984, 0.0891], ["Ga", 0.2429, 0.2573, 0.0923], ["Ga", 0.9969, 0.5034, 0.0933], ["Ga", 0.2526, 0.7451, 0.0918], ["Ga", 0.4995, 0.0024, 0.0951], ["Ga", 0.7548, 0.2467, 0.0897], ["Ga", 0.5048, 0.4961, 0.0883], ["Ga", 0.752, 0.7469, 0.0912], ["Sb", 0.1163, 0.3831, 0.0454], ["Sb", 0.3728, 0.1284, 0.0506], ["Sb", 0.127, 0.8658, 0.0445], ["Sb", 0.3765, 0.6259, 0.0431], ["Sb", 0.6383, 0.3699, 0.0402], ["Sb", 0.8771, 0.1226, 0.0386], ["Sb", 0.6228, 0.8779, 0.0508], ["Sb", 0.8755, 0.6137, 0.042], ["Ga", 0.9887, 0.2711, 0.9943], ["Ga", 0.2819, 0.9764, 0.008], ["Ga", 0.0254, 0.7147, 0.999], ["Ga", 0.2315, 0.5202, 0.999], ["Ga", 0.5224, 0.214, 0.0048], ["Ga", 0.7178, 0.0121, 0.0001], ["Ga", 0.4877, 0.7766, 0.0025], ["Ga", 0.7956, 0.4591, 0.9908], ["O", 0.7739, 0.9213, 0.8139], ["O", 0.7781, 0.0049, 0.6484], ["Al", 0.9117, 0.9748, 0.6381], ["O", 0.6068, 0.0379, 0.8987], ["Hf", 0.1463, 0.1091, 0.9151], ["Hf", 0.7294, 0.3155, 0.8355], ["O", 0.5925, 0.2098, 0.8406], ["O", 0.1948, 0.4774, 0.8197], ["Al", 0.7584, 0.3543, 0.6157], ["O", 0.642, 0.064, 0.7789], ["Hf", 0.3551, 0.4569, 0.7064], ["O", 0.6618, 0.5947, 0.6936], ["O", 0.9519, 0.4476, 0.7561], ["Hf", 0.6815, 0.8906, 0.6777], ["O", 0.501, 0.8552, 0.9145], ["O", 0.1655, 0.8852, 0.8198], ["O", 0.7731, 0.229, 0.6379], ["Hf", 0.0482, 0.5093, 0.8592], ["Al", 0.6079, 0.1495, 0.9341], ["Al", 0.8187, 0.2848, 0.9193], ["Hf", 0.2653, 0.7693, 0.5585], ["Hf", 0.4257, 0.6363, 0.7908], ["O", 0.4045, 0.6056, 0.732], ["O", 0.1101, 0.6702, 0.8762], ["O", 0.997, 0.771, 0.9467], ["Al", 0.6587, 0.6746, 0.7407], ["Hf", 0.4973, 0.3378, 0.8013], ["O", 0.5783, 0.6855, 0.7865], ["Al", 0.2882, 0.9538, 0.8381], ["O", 0.5899, 0.794, 0.7171], ["O", 0.5953, 0.4279, 0.8389], ["O", 0.0294, 0.2495, 0.5702], ["O", 0.8892, 0.6417, 0.6041], ["O", 0.717, 0.8137, 0.8841], ["O", 0.1951, 0.1228, 0.5817], ["Hf", 0.794, 0.0365, 0.7666], ["O", 0.6123, 0.2342, 0.7068], ["Hf", 0.0572, 0.7659, 0.8288], ["Hf", 0.7402, 0.639, 0.6441], ["O", 0.8444, 0.2912, 0.4932], ["O", 0.9922, 0.4953, 0.5071], ["Hf", 0.4212, 0.8119, 0.7218], ["Al", 0.7178, 0.1334, 0.6702], ["Hf", 0.171, 0.4905, 0.5166], ["O", 0.0983, 0.7895, 0.5546], ["O", 0.1293, 0.6155, 0.9719], ["Al", 0.4735, 0.796, 0.8666], ["O", 0.4228, 0.0419, 0.8352], ["O", 0.1516, 0.0228, 0.7228], ["Hf", 0.6965, 0.7778, 0.8241], ["Hf", 0.9067, 0.7978, 0.7239], ["O", 0.3062, 0.3732, 0.6532], ["Hf", 0.9273, 0.3947, 0.6983], ["Al", 0.7305, 0.2443, 0.7439], ["O", 0.3431, 0.8443, 0.8647], ["O", 0.2683, 0.1877, 0.514], ["Al", 0.3595, 0.1417, 0.8054], ["O", 0.0145, 0.5243, 0.6709], ["O", 0.4056, 0.1425, 0.5967], ["O", 0.1534, 0.5447, 0.7394], ["O", 0.7841, 0.9176, 0.7275], ["O", 0.8832, 0.3506, 0.9637], ["O", 0.8461, 0.7444, 0.5204], ["Hf", 0.1018, 0.006, 0.7807], ["O", 0.2294, 0.792, 0.9345], ["Al", 0.298, 0.701, 0.6579], ["Hf", 0.975, 0.2107, 0.8258], ["O", 0.2474, 0.2571, 0.8996], ["O", 0.8657, 0.2472, 0.8696], ["O", 0.7779, 0.7323, 0.7665], ["Hf", 0.1322, 0.8921, 0.684], ["O", 0.4078, 0.4791, 0.8213], ["O", 0.9731, 0.336, 0.6418], ["Al", 0.1887, 0.3437, 0.9351], ["O", 0.5601, 0.8711, 0.8341], ["O", 0.4607, 0.026, 0.5106], ["Hf", 0.7706, 0.5324, 0.8851], ["Hf", 0.9073, 0.9159, 0.9254], ["O", 0.929, 0.5248, 0.8969], ["O", 0.651, 0.327, 0.7759], ["O", 0.1427, 0.1975, 0.6559], ["O", 0.2816, 0.574, 0.5475], ["O", 0.8064, 0.4764, 0.6465], ["Al", 0.0559, 0.6112, 0.7107], ["O", 0.2424, 0.3343, 0.5832], ["O", 0.504, 0.4492, 0.6743], ["O", 0.4387, 0.7211, 0.5725], ["O", 0.8048, 0.7639, 0.6752], ["O", 0.752, 0.9265, 0.9544], ["O", 0.252, 0.3398, 0.7393], ["O", 0.1598, 0.4464, 0.899], ["O", 0.5008, 0.5442, 0.5117], ["Hf", 0.1752, 0.2006, 0.7169], ["Al", 0.5221, 0.7254, 0.6165], ["O", 0.1181, 0.3319, 0.5112], ["Hf", 0.2869, 0.3914, 0.859], ["Hf", 0.3475, 0.0734, 0.5486], ["O", 0.9986, 0.6165, 0.813], ["O", 0.3902, 0.8849, 0.9853], ["Al", 0.1681, 0.2432, 0.5505], ["O", 0.9268, 0.6353, 0.7331], ["Al", 0.5063, 0.5208, 0.8653], ["Hf", 0.2927, 0.2215, 0.6286], ["O", 0.8222, 0.4485, 0.8277], ["O", 0.2549, 0.0332, 0.9577], ["O", 0.7002, 0.5343, 0.7595], ["Al", 0.1209, 0.7065, 0.9279], ["O", 0.6262, 0.378, 0.6038], ["O", 0.9601, 0.8486, 0.8641], ["Hf", 0.2577, 0.4942, 0.611], ["O", 0.7392, 0.189, 0.941], ["O", 0.3078, 0.4158, 0.4852], ["Hf", 0.9428, 0.7557, 0.5652], ["O", 0.371, 0.7817, 0.7779], ["O", 0.414, 0.4377, 0.8958], ["O", 0.5911, 0.0876, 0.9833], ["O", 0.7293, 0.3765, 0.8955], ["O", 0.0984, 0.4985, 0.5802], ["Al", 0.5377, 0.4687, 0.6229], ["O", 0.1438, 0.6015, 0.4727], ["O", 0.7769, 0.3592, 0.7152], ["O", 0.268, 0.9335, 0.5598], ["O", 0.5839, 0.7138, 0.9693], ["O", 0.4776, 0.4111, 0.7478], ["Al", 0.6039, 0.5848, 0.9506], ["O", 0.5983, 0.6003, 0.6145], ["O", 0.0924, 0.2488, 0.9536], ["O", 0.4283, 0.9692, 0.724], ["O", 0.7464, 0.5472, 0.9508], ["O", 0.9433, 0.0403, 0.804], ["O", 0.3404, 0.1714, 0.6871], ["Hf", 0.0964, 0.9784, 0.577], ["Hf", 0.9614, 0.4919, 0.6142], ["Hf", 0.5815, 0.0445, 0.8359], ["O", 0.4483, 0.1839, 0.7677], ["O", 0.0229, 0.0153, 0.9387], ["O", 0.4181, 0.4995, 0.5957], ["O", 0.4343, 0.7441, 0.6573], ["Al", 0.0254, 0.2135, 0.6224], ["O", 0.2677, 0.7989, 0.6954], ["Al", 0.8863, 0.9576, 0.8427], ["O", 0.2397, 0.6786, 0.6108], ["Hf", 0.8469, 0.5685, 0.7848], ["O", 0.9689, 0.9257, 0.6834], ["O", 0.0344, 0.3616, 0.8249], ["Hf", 0.3309, 0.9048, 0.9249], ["O", 0.0052, 0.8516, 0.7725], ["O", 0.8602, 0.9231, 0.467], ["O", 0.5007, 0.255, 0.9488], ["O", 0.6432, 0.7947, 0.6292], ["O", 0.8178, 0.2117, 0.791], ["O", 0.2971, 0.7593, 0.5019], ["O", 0.1574, 0.9116, 0.6285], ["Hf", 0.4817, 0.1196, 0.7133], ["O", 0.0534, 0.3077, 0.7172], ["O", 0.0476, 0.011, 0.5212], ["O", 0.9358, 0.8916, 0.5947], ["O", 0.6076, 0.5768, 0.8975], ["O", 0.2938, 0.404, 0.9654], ["O", 0.7792, 0.643, 0.8381], ["Hf", 0.625, 0.4328, 0.7192], ["O", 0.2749, 0.563, 0.6686], ["O", 0.6011, 0.0393, 0.6796], ["O", 0.9943, 0.0759, 0.6169], ["O", 0.0607, 0.7467, 0.6955], ["Hf", 0.1142, 0.413, 0.769], ["Al", 0.4366, 0.391, 0.9458], ["Hf", 0.9486, 0.3486, 0.5298], ["O", 0.0902, 0.1748, 0.7742], ["O", 0.7955, 0.1353, 0.7175], ["Al", 0.6431, 0.8975, 0.9166], ["O", 0.8596, 0.3992, 0.5768], ["O", 0.4602, 0.6589, 0.853], ["O", 0.2481, 0.0116, 0.8847], ["O", 0.2531, 0.0526, 0.7981], ["O", 0.8483, 0.0165, 0.8862], ["Al", 0.4282, 0.5859, 0.5522], ["O", 0.3509, 0.2712, 0.8262], ["O", 0.5167, 0.4854, 0.9695], ["O", 0.0687, 0.1314, 0.8626]]}, "definitions": "The barrier for holes is the channel's valence edge less the insulator's, and that for electrons is the insulator's conduction edge less the channel's. By our own rule, the glass's valence edge passes over one filled level for every 20 anions, which in oxides usually puts it 0.2 to 0.7 eV under the highest, and with nitrogen can put it further. Its conduction edge passes over up to as many empty levels that are spread over fewer than ten atoms.", "run_times": ["r²SCAN and HSE06 on the channel's crystal in our DFT code (8 atoms): 64 s on 16 vCPUs (AMD EPYC).", "melt, quench and vibrations of the glass with PET-MAD, 6 runs (112 atoms): 1,629 to 2,533 s each on 4 vCPUs (AMD EPYC).", "r²SCAN relaxation of the glass in our DFT code, 6 runs (112 atoms): 223 to 724 s each on 16 vCPUs (AMD EPYC, Intel Xeon).", "levels of the glass in our DFT code, once with HSE06 and twice with dielectric-dependent PBE0, 6 runs (112 atoms): 414 to 774 s each on 16 vCPUs (AMD EPYC, Intel Xeon).", "melt and quench of the insulator on the channel with PET-MAD, 10 runs (268 atoms): 626 to 1,908 s each on 16 vCPUs (AMD EPYC, Intel Xeon).", "r²SCAN relaxation of the stack in our DFT code, 10 runs (268 atoms): 408 to 962 s each on 16 vCPUs (AMD EPYC, Intel Xeon)."]}